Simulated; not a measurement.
{"formula": "SiC", "crystal": "4H-SiC", "space_group": "P6_3mc", "property": "how much a point defect lowers the lattice thermal conductivity", "of": {"defect": "Cl on C's site", "site": "2b (0.3333, 0.6667, 0.4381)", "charge": 0, "unpaired_electrons": 1, "guest's_distance_from_that_site_in_r²SCAN_Å": 0.01, "masses_amu": {"Cl": 35.4, "C": 12.0}, "1e20_per_cm3_as_percent_of_the_atoms": 0.1}, "series": ["Defects on C's site in 4H-SiC, at a charge of 0, as scatterers of heat", "Cl on C's site in 4H-SiC, at each charge, as a scatterer of heat", "Cl on C's site in different crystals, at a charge of 0, as a scatterer of heat"], "method": {"programs": "VASP 6.6.1 for the forces, phono3py 4.13 for three-phonon scattering and the Boltzmann equation, FourPhonon 1.3 for four-phonon scattering, and our own scripts for the sum over the three lowest branches, isotope scattering (by Tamura's formula), relaxations, force constants and T-matrix", "steps": ["The defect's spin and starting structure were taken from a separate search of ours in VASP, among several structures.", "It was relaxed in r²SCAN in supercells of 72 and 256 sites, and from r²SCAN's structure in HSE06 and in PBEsol in 72, each at that method's own lattice constants, with its spin held. Since one k-point can distort a defect in the small supercell, r²SCAN relaxed it there with 3 symmetric ones, and the force that one alone then leaves was taken out of the other two methods' relaxations. Its distances and stretching constants are given for the large supercell in r²SCAN, and for the small one in the other two. ", "In each of those, force constants were calculated for the guest and its first neighbours, and for any far-moved or spin-bearing atoms and their neighbours, by moves of ±0.02 Å, with symmetry used for equivalent atoms. In r²SCAN's small supercell that was done for the nearest 17 atoms, out to about the second neighbours, and every method takes the outer ones' part from there. HSE06 and PBEsol take the change from the small supercell to the large one from r²SCAN. Further out, to about 8 Å, the change in the force constants comes from the defect's strain and the pure crystal's third-order constants.", "Each phonon's rate of scattering is the T-matrix's, which holds to all orders for one defect in an endless crystal (after Mingo and others, 2010). It's averaged over the defect's orientations, multiplied by the concentration, and added to the phonon's other rates. A rate that is given for a frequency is a weighted mean over the phonons within about 12% of it, each scaled to it as the fourth power (or within about 20% and as the square, for the pure crystal's). So near a sharp resonance it can be far from the rate at that very frequency. Mass and bonds interfere, so their separate parts don't add up to the whole. A resonance here is a frequency at which one scattering channel's phase shift rises through an odd multiple of π/2, where that channel scatters as strongly as it can. It may be sharp or very broad, and is counted only if the shift goes on by at least 0.1π before it falls back. The shifts are found with the crystal's spectrum smoothed over about 0.2% of its highest frequency, so a resonance that needs a sharper feature of that spectrum, such as a flat band's edge, isn't counted. In 200 tests on coarser grids of frequencies and wavevectors, 96% gave the same result within 3%. In the others the lowest resonance moved by up to 60%, or was found on only one grid.", "The pure crystal was relaxed in each method, at 0 K and with no thermal expansion. HSE06's was relaxed in r²SCAN with the hybrid's change in the forces and stress added, as found in a supercell of 72 atoms.", "Its harmonic force constants come from moving each atom by ±0.02 Å, in r²SCAN in a supercell of 256 atoms. HSE06's and PBEsol's are those, plus the method's own difference from r²SCAN in 72 atoms. Each supercell has one k-point, away from Γ, and a cutoff of 420 eV. The dipoles' long-range part has VASP's Born charges in PBEsol, and the electronic permittivity in r²SCAN from our DFT code. It's multiplied by 1.02 in HSE06 and 0.92 in PBEsol, as fitted to their distant force constants.", "Its third- and fourth-order constants were fitted to the forces in small, randomly shaken supercells, in r²SCAN and in PBEsol. HSE06 has no fit of its own. It takes r²SCAN's, with the third order multiplied by 1.03, the ratio of the two methods' cubic forces in one shaken supercell.", "The conductivity is the lattice's alone, with three-phonon, four-phonon and natural isotope scattering, and is a mean over directions unless one is named. Relaxation times were summed over a mesh of 3,703 wavevectors, except in the three lowest branches, which our own script summed over 6,000 distinct ones that crowd towards Γ. There the three- and four-phonon rates are interpolated, with the three-phonon ones near Γ calculated on meshes two and four times as fine. For longer waves than were calculated, both are taken to fall as the square of the frequency. What the full solution of the Boltzmann equation adds to the relaxation times' result was taken from a mesh of 1,125 wavevectors, and the tunnelling between branches was added."], "known_error": "This method missed our pass mark against measurements at 300 K. For 11 impurities that give few free carriers, r²SCAN's added thermal resistivity is typically off by a factor of 1.6, either way, where the mark was 1.5. The worst three are off by 2.5 to 3, and the conductivity itself typically by 22%. Of 21 pairs of their samples that differ clearly, 15 are in the right order. A twelfth impurity gave no result. The change in the force constants is cut off beyond the nearest atoms, in every method alike. Against r²SCAN's own forces for a frozen sound wave, on ten dopants, that put the bonds' part of the scattering off by about 10% in the middle of the acoustic band, and by a typical factor of 1.5 (2.7 at worst) at the lowest frequencies tested, either way. Against published calculations of 12 defects, r²SCAN's added resistivity is within 40% for nine. For three shallow dopants it's about two to four times smaller than theirs, which we haven't explained."}, "results": {"r²SCAN": {"mean_conductivity_at_300_K_W_per_m_K": {"pure": 412, "1e17 per cm³": 411, "1e18 per cm³": 402, "1e19 per cm³": 343, "1e20 per cm³": 204, "1e21 per cm³": 90.1}, "defects_per_cm3_that_lower_it_by": {"a tenth": 5e+18, "half": 9.7e+19}, "with_1e20_defects_per_cm3": {"fall_at_300_K_percent": 50, "added_thermal_resistivity_at_300_K_m_K_per_kW": 2.5, "conductivity_at_300_K_with_part_of_the_scattering_W_per_m_K": {"the change of mass alone": 307, "the change of the bonds alone": 230}, "other_conductivities_W_per_m_K": {"across c, at 300 K": {"pure": 438, "with_defects": 210}, "along c, at 300 K": {"pure": 361, "with_defects": 192}, "at 200 K": {"pure": 898, "with_defects": 372}, "at 400 K": {"pure": 260, "with_defects": 144}, "at 600 K": {"pure": 150, "with_defects": 95.5}, "with boundaries that limit free paths to 20 nm, at 300 K": {"pure": 32.1, "with_defects": 23.4}, "with boundaries that limit free paths to 100 nm, at 300 K": {"pure": 93.8, "with_defects": 48.3}, "with boundaries that limit free paths to 1000 nm, at 300 K": {"pure": 233, "with_defects": 95.5}}, "below_which_half_of_the_heat_is_carried_by_relaxation_times_at_300_K": {"frequency_THz": {"pure": 5.1}, "free_path_nm": {"pure": 700}}, "mean_scattering_rates_of_phonons_at_300_K_per_ns": {"2 THz": {"by_the_defects": 0.19, "by_their_mass_alone": 0.052, "by_their_bonds_alone": 0.14, "in_the_pure_crystal": 1.9}, "3 THz": {"by_the_defects": 1.2, "by_their_mass_alone": 0.28, "by_their_bonds_alone": 0.88, "in_the_pure_crystal": 6.6}, "4 THz": {"by_the_defects": 5.4, "by_their_mass_alone": 1.0, "by_their_bonds_alone": 3.6, "in_the_pure_crystal": 6.6}, "6 THz": {"by_the_defects": 110, "by_their_mass_alone": 7.9, "by_their_bonds_alone": 38, "in_the_pure_crystal": 22}, "8 THz": {"by_the_defects": 170, "by_their_mass_alone": 47, "by_their_bonds_alone": 160, "in_the_pure_crystal": 30}, "12 THz": {"by_the_defects": 110, "by_their_mass_alone": 23, "by_their_bonds_alone": 120, "in_the_pure_crystal": 100}}}, "lowest_resonance": {"frequency_THz": 6.7}, "the_guest's_neighbours": [{"to": "2 Si", "distance_Å": 2.2, "stretching_constant_eV_per_Å2": 4.0}, {"to": "1 Si", "distance_Å": 2.51, "stretching_constant_eV_per_Å2": 1.0}, {"to": "1 Si", "distance_Å": 2.61, "stretching_constant_eV_per_Å2": 0.8}], "C's_neighbours_in_the_pure_crystal": [{"to": "3 Si", "distance_Å": 1.88, "stretching_constant_eV_per_Å2": 10.3}, {"to": "1 Si", "distance_Å": 1.89, "stretching_constant_eV_per_Å2": 9.6}], "principal_stiffnesses_against_moving_that_atom_alone_eV_per_Å2": {"Cl": [7.3, 11.1, 12.3], "C in the pure crystal": [25.0, 25.5, 25.5]}}, "HSE06": {"mean_conductivity_at_300_K_W_per_m_K": {"pure": 454, "1e17 per cm³": 452, "1e18 per cm³": 442, "1e19 per cm³": 372, "1e20 per cm³": 215, "1e21 per cm³": 93.8}, "defects_per_cm3_that_lower_it_by": {"a tenth": 4.6e+18, "half": 8.5e+19}, "with_1e20_defects_per_cm3": {"fall_at_300_K_percent": 53, "added_thermal_resistivity_at_300_K_m_K_per_kW": 2.4, "conductivity_at_300_K_with_part_of_the_scattering_W_per_m_K": {"the change of mass alone": 334, "the change of the bonds alone": 245}, "other_conductivities_W_per_m_K": {"across c, at 300 K": {"pure": 482, "with_defects": 222}, "along c, at 300 K": {"pure": 396, "with_defects": 203}, "at 200 K": {"pure": 973, "with_defects": 385}, "at 400 K": {"pure": 287, "with_defects": 153}, "at 600 K": {"pure": 165, "with_defects": 102}, "with boundaries that limit free paths to 20 nm, at 300 K": {"pure": 33.0, "with_defects": 24.0}, "with boundaries that limit free paths to 100 nm, at 300 K": {"pure": 98.2, "with_defects": 49.7}, "with boundaries that limit free paths to 1000 nm, at 300 K": {"pure": 251, "with_defects": 98.5}}, "below_which_half_of_the_heat_is_carried_by_relaxation_times_at_300_K": {"frequency_THz": {"pure": 5.1}, "free_path_nm": {"pure": 820}}, "mean_scattering_rates_of_phonons_at_300_K_per_ns": {"2 THz": {"by_the_defects": 0.19, "by_their_mass_alone": 0.052, "by_their_bonds_alone": 0.14, "in_the_pure_crystal": 1.8}, "3 THz": {"by_their_mass_alone": 0.28, "by_their_bonds_alone": 0.88, "in_the_pure_crystal": 6.0}, "4 THz": {"by_the_defects": 5.6, "by_their_mass_alone": 1.0, "by_their_bonds_alone": 3.7, "in_the_pure_crystal": 5.9}, "6 THz": {"by_the_defects": 120, "by_their_mass_alone": 8.0, "by_their_bonds_alone": 39, "in_the_pure_crystal": 20}, "8 THz": {"by_the_defects": 170, "by_their_mass_alone": 47, "by_their_bonds_alone": 150, "in_the_pure_crystal": 30}, "12 THz": {"by_the_defects": 110, "by_their_mass_alone": 22, "by_their_bonds_alone": 120, "in_the_pure_crystal": 91}}}, "lowest_resonance": {"frequency_THz": 6.6}, "the_guest's_neighbours": [{"to": "2 Si", "distance_Å": 2.19, "stretching_constant_eV_per_Å2": 4.7}, {"to": "1 Si", "distance_Å": 2.5, "stretching_constant_eV_per_Å2": 1.2}, {"to": "1 Si"}], "C's_neighbours_in_the_pure_crystal": [{"to": "3 Si", "distance_Å": 1.88, "stretching_constant_eV_per_Å2": 10.8}, {"to": "1 Si", "distance_Å": 1.89, "stretching_constant_eV_per_Å2": 10.1}], "principal_stiffnesses_against_moving_that_atom_alone_eV_per_Å2": {"Cl": [7.5, 11.4, 12.6], "C in the pure crystal": [25.8, 26.3, 26.3]}}, "PBEsol": {"mean_conductivity_at_300_K_W_per_m_K": {"pure": 415, "1e17 per cm³": 413, "1e18 per cm³": 401, "1e19 per cm³": 327, "1e20 per cm³": 181, "1e21 per cm³": 76.8}, "defects_per_cm3_that_lower_it_by": {"a tenth": 3.6e+18, "half": 6.5e+19}, "with_1e20_defects_per_cm3": {"fall_at_300_K_percent": 56, "added_thermal_resistivity_at_300_K_m_K_per_kW": 3.1, "conductivity_at_300_K_with_part_of_the_scattering_W_per_m_K": {"the change of mass alone": 309, "the change of the bonds alone": 201}, "other_conductivities_W_per_m_K": {"across c, at 300 K": {"pure": 440, "with_defects": 185}, "along c, at 300 K": {"pure": 363, "with_defects": 172}, "at 200 K": {"pure": 888, "with_defects": 315}, "at 400 K": {"pure": 262, "with_defects": 130}, "at 600 K": {"pure": 151, "with_defects": 88.3}, "with boundaries that limit free paths to 20 nm, at 300 K": {"pure": 31.6, "with_defects": 22.9}, "with boundaries that limit free paths to 100 nm, at 300 K": {"pure": 92.0, "with_defects": 45.9}, "with boundaries that limit free paths to 1000 nm, at 300 K": {"pure": 230, "with_defects": 85.1}}, "below_which_half_of_the_heat_is_carried_by_relaxation_times_at_300_K": {"frequency_THz": {"pure": 4.9}, "free_path_nm": {"pure": 850}}, "mean_scattering_rates_of_phonons_at_300_K_per_ns": {"2 THz": {"by_the_defects": 0.31, "by_their_mass_alone": 0.06, "by_their_bonds_alone": 0.24, "in_the_pure_crystal": 2.2}, "3 THz": {"by_the_defects": 2.2, "by_their_mass_alone": 0.33, "by_their_bonds_alone": 1.6, "in_the_pure_crystal": 6.0}, "4 THz": {"by_the_defects": 12, "by_their_mass_alone": 1.2, "by_their_bonds_alone": 7.7, "in_the_pure_crystal": 5.8}, "6 THz": {"by_the_defects": 250, "by_their_mass_alone": 11, "by_their_bonds_alone": 130, "in_the_pure_crystal": 23}, "8 THz": {"by_the_defects": 160, "by_their_mass_alone": 48, "by_their_bonds_alone": 140, "in_the_pure_crystal": 35}, "12 THz": {"by_the_defects": 110, "by_their_mass_alone": 21, "by_their_bonds_alone": 120, "in_the_pure_crystal": 100}}}, "lowest_resonance": {"frequency_THz": 5.8}, "the_guest's_neighbours": [{"to": "2 Si", "distance_Å": 2.22, "stretching_constant_eV_per_Å2": 3.9}, {"to": "1 Si", "distance_Å": 2.47, "stretching_constant_eV_per_Å2": 1.1}, {"to": "1 Si", "stretching_constant_eV_per_Å2": 1.0}], "C's_neighbours_in_the_pure_crystal": [{"to": "3 Si", "distance_Å": 1.88, "stretching_constant_eV_per_Å2": 10.4}, {"to": "1 Si", "distance_Å": 1.9, "stretching_constant_eV_per_Å2": 9.7}], "principal_stiffnesses_against_moving_that_atom_alone_eV_per_Å2": {"Cl": [6.7, 9.8, 10.8], "C in the pure crystal": [23.9, 24.5, 24.5]}}}, "structure": {"host": {"cell_in_Å": {"r²SCAN": {"a": 3.076, "c": 10.071}, "HSE06": {"a": 3.069, "c": 10.048}, "PBEsol": {"a": 3.079, "c": 10.08}}, "sites_in_r²SCAN": [["Si", "2a", 0.0, 0.0, 0.0], ["Si", "2b", 0.3333, 0.6667, 0.25], ["C", "2a", 0.0, 0.0, 0.1874], ["C", "2b", 0.3333, 0.6667, 0.4381]], "starting_structure": "a calculated one from the Alexandria database"}, "the_guest's_place_in_r²SCAN_as_fractions_of_the_cell": [0.334, 0.668, 0.438], "nearby_atoms_in_r²SCAN_in_Å_from_the_guest_with_x_along_a_and_y_in_the_plane_of_a_and_b": [["Cl", 0.0, 0.0, 0.0], ["Si", 1.81, 1.03, 0.73], ["Si", 0.01, -2.08, 0.73], ["Si", 0.0, 0.0, -2.51], ["Si", -2.13, 1.23, 0.88], ["C", 1.55, 2.68, 0.0], ["C", -1.55, -2.68, 0.0], ["C", 0.0, -1.8, 2.53], ["C", -1.51, 2.71, -0.03], ["C", 1.56, -2.69, 0.0], ["C", 3.11, -0.01, 0.0], ["C", 1.56, 0.89, 2.53], ["C", -3.11, -0.05, -0.03], ["C", -1.51, 0.87, 2.58], ["C", 0.0, -1.84, -2.55], ["C", -1.58, 0.91, -2.55], ["C", 1.59, 0.91, -2.55]]}, "notes": {"on all the methods": ["These values are for this defect alone, spread at random, with no clusters or precipitates. The higher concentrations may be far more than the crystal can dissolve.", "Scattering by the defect's spin, or by its hopping between equivalent distortions, is left out.", "Spin–orbit coupling is left out.", "In r²SCAN, the added resistivity at 1e20 per cm³ changes by 2.4% without the finest mesh of wavevectors, by relaxation times, and by 0.49% if the second neighbours' own force constants come from the strain alone.", "In the small supercell, one k-point leaves a force of up to 0.15 eV/Å in r²SCAN on the structure that was relaxed with several. So the defect feels its periodic images strongly there, and the other methods' differences from r²SCAN are less sure.", "The pure crystal's own force constants and scattering rates were calculated once beforehand, in 392 core-hours, which the runs below leave out."], "on r²SCAN": ["Left free, it lost some of the symmetry of r²SCAN's structure in the small supercell, but gained only 3 meV by that. The single k-point lacks that symmetry too and is the likely cause, so it was relaxed again with the symmetry held, and that is the structure used."]}, "run_times": ["r²SCAN relaxation in VASP, 5 runs (72 to 256 atoms): 1,461 to 4,239 s each on 32 vCPUs (AMD EPYC, Intel Xeon).", "r²SCAN relaxation in VASP (72 atoms): 108 s on 16 vCPUs (AMD EPYC).", "r²SCAN force constants in VASP, 3 runs (72 atoms): 327 to 1,779 s each on 16 vCPUs (AMD EPYC).", "the change in the force constants, and the supercell's stability, 4 runs: 1 to 2 s each on 4 vCPUs (AMD EPYC, Intel Xeon).", "r²SCAN force constants in VASP, 8 runs (256 atoms): 2,819 to 6,444 s each on 32 vCPUs (AMD EPYC, Intel Xeon).", "the T-matrix, and the Boltzmann equation in phono3py, 3 runs: 255 to 399 s each on 16 vCPUs (AMD EPYC, Intel Xeon).", "the scattering's phase shifts, for any resonances, 3 runs: 84 to 94 s each on 16 vCPUs (AMD EPYC, Intel Xeon).", "HSE06 relaxation in VASP (72 atoms): 399 s on 16 vCPUs (Intel Xeon).", "HSE06 single point, with the orbitals' phases, in VASP (72 atoms): 242 s on 16 vCPUs (Intel Xeon).", "HSE06 force constants in VASP, 4 runs (72 atoms): 1,863 to 2,403 s each on 16 vCPUs (AMD EPYC, Intel Xeon).", "PBEsol relaxation in VASP (72 atoms): 184 s on 16 vCPUs (Intel Xeon).", "PBEsol force constants in VASP (72 atoms): 1,679 s on 16 vCPUs (AMD EPYC)."]}